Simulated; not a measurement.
{"formula": "HfNiPtGa", "space_group": "F-43m", "property": "relaxed structure and formation energy", "method": {"name": "r²SCAN", "program": "dft", "known_error": "On alloys and other crystals with few anions or none in our tests, it missed measured formation enthalpies by 0.05 eV per atom and volumes by 1.5% on average. Its competing phases and elements may have used any of our builds. Put on one zero, their energies agreed within 0.13 meV per atom in nine of ten, but about one magnetic run in fifty ended in another state."}, "notes": ["A learned potential took the relaxation's first steps, and DFT finished it. No distortion of lower symmetry was looked for, except any that an order of spins or orbitals brings, so the crystal may be unstable against one.", "The values with spin–orbit coupling rest on a further run, with no atom moved. All the others leave it out.", "The hull is built from a list of measured and predicted phases of these elements, in the same method. Most of those were relaxed by a learned potential and then loosely by DFT, which in a few left the potential's cell as it was.", "In our tests the cohesive energies of 22 transition metals missed by 0.4 eV per atom on average, and a compound carries its elements' errors in proportion.", "The states at the Fermi level are averaged over about 0.1 eV.", "Our list of phases has no other structure of this formula, so none was compared."], "values": {"formation_energy_eV_per_atom": -0.729, "energy_above_hull_meV_per_atom": 114, "cohesive_energy_eV_per_atom": 5.61, "band_gap_eV": 0.0, "states_at_fermi_level_per_eV_per_atom": 0.57, "unenhanced_sommerfeld_coefficient_mJ_per_K2_per_mol_of_atoms": 1.35, "density_g_per_cm3": 13.68, "volume_Å3_per_atom": 15.23, "magnetic_order": "none", "formation_energy_with_spin_orbit_eV_per_atom": -0.724, "band_gap_with_spin_orbit_eV": 0.0, "states_at_fermi_level_with_spin_orbit_per_eV_per_atom": 0.57, "dimensions_of_bonding": 3, "is_polar": false, "nearest_neighbours_Å": {"Hf–Ni": 2.7, "Hf–Pt": 2.7, "Ni–Ga": 2.7}, "neighbours": {"Hf": "4 Ni at 2.70 Å, 4 Pt at 2.70 Å and 6 Ga at 3.12 Å", "Ni": "4 Hf at 2.70 Å, 4 Ga at 2.70 Å and 6 Pt at 3.12 Å", "Pt": "4 Hf at 2.70 Å, 4 Ga at 2.70 Å and 6 Ni at 3.12 Å", "Ga": "4 Ni at 2.70 Å, 4 Pt at 2.70 Å and 6 Hf at 3.12 Å"}, "lowest_mixture_of_other_formulas": [{"formula": "Ni2HfGa", "space_group": "P6_3/mmc", "share_of_atoms": 0.5, "formation_energy_eV_per_atom": -0.61, "structure_is_from": "Alexandria"}, {"formula": "Pt2HfGa", "space_group": "P6_3/mmc", "share_of_atoms": 0.5, "formation_energy_eV_per_atom": -1.076, "structure_is_from": "Alexandria"}], "energy_above_that_mixture_meV_per_atom": 114}, "structure": {"cell": {"a": 6.247}, "sites": [["Hf", "4a", 0, 0, 0], ["Ni", "4c", 0.25, 0.25, 0.25], ["Pt", "4d", 0.75, 0.75, 0.75], ["Ga", "4b", 0.5, 0.5, 0.5]], "relaxed_in": "r²SCAN", "before_relaxation": {"source": "a calculated one from the Open Quantum Materials Database", "space_group": "F-43m", "cell": {"a": 6.301}, "sites": [["Hf", "4a", 0, 0, 0], ["Ni", "4c", 0.25, 0.25, 0.25], ["Pt", "4d", 0.75, 0.75, 0.75], ["Ga", "4b", 0.5, 0.5, 0.5]]}}, "notes_on_the_results": {"notes": ["The formation energy is relative to hcp Hf, ferromagnetic fcc Ni, fcc Pt and α-Ga.", "The Ni₂HfGa in the mixture lies 56 meV per atom below a measured form, which is in space group Fm-3m (COD 1523077).", "No lower state came from starting with parallel or opposed spins."]}, "run_times": {"relaxation_and_ground_state": ["The learned potential PET-OMat, first guess at the structure, which DFT may not use (4 atoms): 8 s on 4 vCPUs (AMD EPYC).", "r²SCAN single point, 7 runs: from 5 s (4 atoms, 5×5×5 k-mesh, spin-polarised) to 19 s (8 atoms, 256 k-points, spin-polarised, light settings) on 4 vCPUs, summing to 71 s.", "r²SCAN relaxation, 2 runs (4 atoms, 4 steps): 12 s (9×9×9 k-mesh) and 13 s (15×15×15 k-mesh) on 4 vCPUs.", "r²SCAN single point with band energies (4 atoms, 9×9×9 k-mesh, bands at 132 k-points): 7 s on 4 vCPUs (AMD EPYC).", "r²SCAN single point with density of states (4 atoms, 13×13×13 k-mesh): 12 s on 4 vCPUs (AMD EPYC).", "r²SCAN+SOC single point with density of states (4 atoms, 13×13×13 k-mesh): 13 s on 16 vCPUs (AMD EPYC).", "Together these used 12 vCPU-minutes."]}}